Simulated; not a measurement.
{"formula": "Ag2Al2TeS3", "space_group": "C2", "property": "dielectric response", "method": {"name": "r²SCAN perturbation theory, at 0 K", "program": "dft"}, "notes": ["The indices and the reflectance, at normal incidence, hold well below the gap and above the vibrations, and the polarisability is by Clausius and Mossotti's relation. A single permittivity is a mean over directions, and the single index and the reflectance follow from the mean electronic permittivity. The principal indices are listed lowest first, and the birefringence is their spread.", "Tensors have x along a and y in the plane of a and b, and a Born tensor is that of the atom at its site's listed position, with a row for each direction of the field. An element's sites are numbered in the structure's order.", "The listed frequencies are harmonic, at Γ and transverse, with each degenerate set given once. Stability away from Γ wasn't calculated.", "The static permittivity is for a cell that keeps its shape, so it leaves out any part from a piezoelectric strain.", "The values leave out spin–orbit coupling.", "The remaining notes are on the crystal's structure and ground state.", "r²SCAN puts Cu's and Ag's filled d levels too high, so such a compound's gap is typically 0.6 to 1.1 eV too narrow, and can close."], "caution": "Some of these results are doubtful; see the notes after them.", "values": {"static_permittivity": 8.43, "electronic_permittivity": 5.89, "ionic_permittivity": 2.55, "refractive_index": 2.43, "principal_refractive_indices": [2.381, 2.424, 2.472], "birefringence": 0.091, "reflectance_below_the_gap": 0.173, "electronic_polarisability_Å3_per_formula_unit": 27.6, "static_permittivity_tensor": [[8.03, 0, 0.09], [0, 8.58, 0], [0.09, 0, 8.69]], "electronic_permittivity_tensor": [[5.68, 0, -0.06], [0, 5.88, 0], [-0.06, 0, 6.1]], "born_charges_e": [{"site": "Ag", "mean": 1.09, "tensor": [[0.99, -0.03, -0.09], [0.02, 1.14, -0.12], [-0.08, -0.03, 1.13]]}, {"site": "Al", "mean": 2.65, "tensor": [[2.62, 0.01, 0.05], [0.06, 2.62, -0.02], [0.03, 0.12, 2.71]]}, {"site": "Te", "mean": -1.38, "tensor": [[-0.98, 0, -0.18], [0, -1.21, 0], [-0.25, 0, -1.94]]}, {"site": "S1", "mean": -2.02, "tensor": [[-2.59, 0, 0.37], [0, -1.82, 0], [0.44, 0, -1.66]]}, {"site": "S2", "mean": -2.04, "tensor": [[-1.82, 0.54, -0.05], [0.69, -2.25, 0.29], [-0.04, 0.4, -2.04]]}], "infrared_active_frequencies_cm-1": [29, 39, 55, 67, 97, 102, 137, 150, 185, 198, 214, 221, 226, 262, 282, 356, 384, 412, 416, 426, 431], "permittivity_that_each_adds": [0.01, 0.06, 0.01, 0.05, 0.15, 0.24, 0.07, 0.0, 0.09, 0.11, 0.24, 0.01, 0.04, 0.0, 0.21, 0.08, 0.24, 0.07, 0.16, 0.32, 0.38], "other_optical_frequencies_cm-1": [], "highest_polar_longitudinal_frequency_cm-1": 475}, "structure": {"cell": {"a": 12.043, "b": 5.796, "c": 6.028, "beta": 117.45}, "sites": [["Ag", "4c", 0.1412, 0, 0.8708], ["Al", "4c", 0.1313, 0.544, 0.3967], ["Te", "2a", 0, 0.3008, 0], ["S", "2b", 0, 0.7446, 0.5], ["S", "4c", 0.2496, 0.2874, 0.6989]], "relaxed_in": "r²SCAN", "starting_structure": "a calculated one from the Open Quantum Materials Database"}, "ground_state": {"method": "r²SCAN", "program": "dft", "energy_above_hull_meV_per_atom": 49, "magnetic_order": "none"}, "notes_on_the_results": {"notes": ["The k-mesh may be coarse for the vibrations. It wasn't refined further, since a small error in their forces would change the static permittivity by under 4%.", "Of the 2.55 that the ions add to the mean permittivity, 0.38 comes from the vibration at 431 cm⁻¹ (kinetic energy 52% S and 48% Al), 0.32 from that at 426 cm⁻¹ (51% S and 49% Al) and 0.24 from that at 102 cm⁻¹ (59% Ag, 17% S, 13% Al and 11% Te). The lowest vibration that adds 0.1 or more is at 97 cm⁻¹ (43% Ag, 21% S, 20% Al and 16% Te), and adds 0.15. The polar vibrations' mean frequency, weighted by what each adds and taken over inverse squares, is 180 cm⁻¹. That leaves out those under 67 cm⁻¹, which together add only 0.07.", "The lowest optical vibration's kinetic energy is 78% Ag and 11% Te, and the highest one's 52% S and 48% Al."], "on_the_method": {"known_error": "In our tests against measurements, in r²SCAN, electronic permittivities over 5, in transition metals' compounds, were typically 16% too high (12 crystals), and static ones under 20 in those compounds were 13% off (10, mostly measured at room temperature)."}}, "run_times": {"this_property": ["r²SCAN DFPT Γ-point phonons, permittivity and Born charges with their ground state (8 atoms, 96 k-points, further k-points of its own for the field's response): 30 s on 16 vCPUs (AMD EPYC)."]}}